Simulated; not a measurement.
{"formula": "TlCoTc2O8", "space_group": "C2/m", "property": "band gap", "method": {"name": "HSE06, without phonons or spin–orbit coupling", "program": "dft", "known_error": "In our tests HSE06 and r²SCAN disagreed on which magnets are half-metals, as on Co₂MnSi and Co₂FeSi, and we have no test of one spin's gap against measurement."}, "notes": ["HSE06 exaggerates a metal's splitting of the spins, and can make a half-metal of one that really has no such gap, or no moments.", "The calculation keeps the crystal's symmetry, so it could miss a gap that needs orbitals or charges to order, or atoms to pair.", "Spin–orbit coupling, which is left out, can open a gap in a partly filled 4d or 5d shell.", "An atomic sphere holds only a third to three quarters of a 4d or 5d ion's spin.", "The remaining notes are on the crystal's structure and ground state.", "r²SCAN+U can choose the wrong magnetic order, or give one to a crystal that really has none."], "caution": "The crystal's structure or ground state is in some doubt; see the notes after the results.", "values": {"band_gap_eV": 0.0, "gap_of_one_spin_eV": 3.79, "sizes_of_the_largest_moments_within_atomic_spheres_μB": {"Co": 2.53, "Tc": 0.2}}, "structure": {"cell": {"a": 8.94, "b": 5.759, "c": 7.934, "beta": 95.75}, "sites": [["Tl", "2a", 0, 0, 0], ["Co", "2c", 0, 0, 0.5], ["Tc", "4i", 0.3737, 0, 0.7124], ["O", "4i", 0.2205, 0, 0.5597], ["O", "4i", 0.3143, 0, 0.9116], ["O", "8j", 0.0187, 0.2509, 0.3128]], "relaxed_in": "r²SCAN+U (U = 2.3 eV on Co)", "starting_structure": "a calculated one from the Alexandria database"}, "ground_state": {"method": "r²SCAN+U", "program": "dft", "energy_above_hull_meV_per_atom": 56, "band_gap_eV": 0.0, "band_gap_with_spin_orbit_eV": 0.0, "magnetic_order": "ferromagnetic"}, "notes_on_the_results": {"notes": ["It is a half-metal in HSE06: the majority spin has a gap of 3.79 eV, with the Fermi level about 2.9 eV above the gap's lower edge.", "In r²SCAN+U it is a half-metal too.", "The remaining notes are on the crystal's structure and ground state.", "The ground state's Fermi level lies about 0.2 eV above a gap of about 1.6 eV, with 1 electron between them for every 12 atoms.", "The crystal comes out as a metal with its U, which suits insulators: a U favours moments, and an order of charges or orbitals that would open a gap can be missed."]}, "run_times": {"this_property": ["HSE06 single point with band energies, 2 runs (12 atoms, 75 k-points, bands at 16 k-points, spin-polarised): 64 s to 1.8 min each on 16 vCPUs (AMD EPYC).", "PBEsol+U single point, 2 runs (12 atoms, 18 k-points, spin-polarised): 8 to 13 s each on 4 vCPUs.", "PBEsol+U search for the lowest filling of the orbitals (12 atoms, 18 k-points, spin-polarised, light settings): 4.6 min on 4 vCPUs (AMD EPYC).", "Together these used 66 vCPU-minutes."]}}